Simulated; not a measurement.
{"property": "binding of a point defect to a dislocation", "host": "AlSb", "host_structure": "zinc-blende", "dislocation": "30° Shockley partial", "burgers_vector": "1/6⟨112⟩, 2.52 Å long", "line": "⟨110⟩", "glide_plane": "{111}", "core": "Sb core", "form": "glide set, with its core atoms paired along the line", "defect": "interstitial Be", "series": ["Interstitials at the 30° Shockley partial (Sb core) in AlSb, by defect", "Interstitial Be at the dislocations of AlSb, by dislocation"], "definition": "The defect's energy in the perfect crystal less that at its best place found at the core, each over the same cell without it, so that a positive value means attraction. The defect is defined by the atoms added and removed, and may take any shape. The main value has the Fermi level at the middle of each method's own gap, and on each side the charge that HSE06 makes stable there, among those found. The cores' own bands keep their filling.", "cell": "A periodic cell of 576 atoms, 17.5 Å long along the line, has two straight dislocations of opposite sign, joined by a ribbon of intrinsic stacking fault. Each lies 21 Å from the nearest other, and the cell was strained to cancel its mean stress, except along the line. The two cores are chemically unlike, and can carry opposite charges, which shifts each one's electrostatic potential. One dislocation takes the defect.", "method": "Plane-wave PAW DFT in our DFT code, at 0 K, with no vibrations or spin–orbit coupling. Every run has a cutoff of 330 eV (the middle of its fade, and below the program's default for many elements), with our DFT code's larger frozen core for Sb, and Gaussian smearing of 0.01 eV. r²SCAN relaxed the structures, at its own lattice. The values in HSE06 and a dielectric-dependent r²SCAN hybrid (9.7% exact exchange, which is 1/ε∞ in r²SCAN) are single points on those. Each supercell's energy follows our DFT code's search for lower electronic states, magnetic ones included. The reference is a perfect supercell of 576 atoms with the same length along the line. Forces are under 0.02 eV/Å, at the k-point (¼, ¼, ¼). Charged cells have Kumagai and Oba's correction, with r²SCAN's static permittivity (a mean of 11.6), and the two cells are aligned by the potential at the atoms farthest from the cores. A charge counts only where our own test finds its carriers bound to the defect, and not spread through the cell or along a core. A carrier that only a hybrid's own relaxation would trap is missed.", "search": "At the core the learned potential PET-MAD made 96 relaxations, from unlike hollows and other places and from random leaps. At each charge of the main search another learned potential relaxed 76 starts. In 120 more in all, the interstitial had changed places with a near atom. DFT relaxed 28 structures: the lowest of those, and at other charges its own lowest, and some for their likeness to the crystal's best. The perfect crystal was searched likewise, with 21 in DFT.", "known_errors": "This kind of calculation missed its small check against measurements. In Si, r²SCAN binds neutral O 44% and neutral B 90% more strongly than measured, and neutral Au 53% more weakly, though measurements average over sites. A weaker check of sites, mostly against images of nitride alloys, passed with 9 of 10: in eight cases in GaN, AlN and diamond (four from one experiment) r²SCAN puts the solute on the observed side of the core, as its size alone would, and in GaN it picks the dislocation that gathers more Al, but not the one that gathers more Mg. Binding energies in other hosts, and the charge levels, are unchecked. In 15 repeats, a cell with 1.8 times the atoms changed r²SCAN's binding by 0.025 eV (3%) on average, and by up to 0.08 eV (20%) for a charged dopant in GaAs. In 5, a longer line changed it by 0.016 eV (1%) on average. In 29 random cases, two searches from different seeds, one twice as wide and neither with exchanges of atoms, gave main values within 0.05 eV in 25. For a vacancy and an interstitial in SiC they differed by 0.6 and 0.7 eV (19 and 66%). In 6 cases the energy at some charge differed by over 0.1 eV, so the other charges and the levels are less sure. On 67 bindings in 14 semiconductors, r²SCAN in VASP differed by 0.024 eV (2%) on average, and at most by 0.18 eV (43%), for Cu in InP. That leaves out five in which VASP ended in another spin state, and those in which it gave no value. In 58 tests of r²SCAN, PBEsol and RPBE on small cells, these settings gave forces within 0.5% of those at 600 eV with the default cores.", "charge": {"at_the_core": 0, "in_the_perfect_crystal": 0}, "binding_energy_eV": {"r²SCAN": 1.35, "HSE06": 1.24, "dielectric-dependent r²SCAN hybrid": 1.46}, "by_charge": {"+2": {"r²SCAN at the core": "3 Sb + 3 Al at 2.49–2.79 Å, 0.0 μB, and metastable, as freeing carriers to a band gains 0.84 eV", "r²SCAN in the perfect crystal": "3 Sb + 3 Al at 2.50–2.77 Å, 0.0 μB"}, "+1": {"r²SCAN at the core": "leaves holes in a band", "r²SCAN in the perfect crystal": "4 Sb + 1 Al at 2.42–2.62 Å, 1.0 μB"}, "0": {"r²SCAN at the core": "3 Sb + 1 Al at 2.35–2.73 Å, 0.0 μB", "r²SCAN in the perfect crystal": "4 Sb + 1 Al at 2.44–2.61 Å, 0.0 μB", "binding_eV": {"r²SCAN": 1.35, "HSE06": 1.24}}, "−1": {"r²SCAN at the core": "3 Sb + 1 Al at 2.35–2.76 Å, 1.0 μB, but not stable while the clean core is neutral, so the core itself may hold these carriers", "r²SCAN in the perfect crystal": "3 Al + 3 Sb at 2.44–2.72 Å, 1.0 μB, and metastable, as freeing carriers to a band gains 0.92 eV"}, "−2": {"r²SCAN at the core": "3 Sb + 1 Al at 2.32–2.57 Å, 0.0 μB, but not stable while the clean core is neutral, so the core itself may hold these carriers", "r²SCAN in the perfect crystal": "2 Al + 3 Sb at 2.33–2.65 Å, 0.0 μB, and metastable, as freeing carriers to a band gains 0.59 eV"}}, "charge_levels": {"about": "Transitions between the charges that count, in eV above the perfect crystal's valence edge, so with no shallow, hydrogen-like ones. HSE06 has only the charges that r²SCAN makes stable, or nearly so, in or near its gap, at the core or in the crystal. The core's are given only within the window in which the clean core stays neutral, as judged by the clean array's bands and by opening a bond to trap two carriers.", "r²SCAN": {"crystal's_gap": 1.52, "in_the_perfect_crystal": {"+2/+1": 0.26, "+1/0": 0.31}, "window": [0.14, 0.78], "at_the_core": "none found", "binding_eV_with_the_Fermi_level_at_the_window's_ends": [1.07, 1.35]}, "HSE06": {"crystal's_gap": 1.79, "in_the_perfect_crystal": {"+2/0": 0.42}, "window": [0.14, 1.01], "at_the_core": "none found", "binding_eV_with_the_Fermi_level_at_the_window's_ends": [0.67, 1.24]}}, "by_place": {"about": "r²SCAN's binding at each unlike place that it relaxed, with the charge +2 there and in the perfect crystal. It leaves out 5 where the defect didn't hold that charge or the other dislocation changed, which may be lower.", "columns": ["x from the core's middle (Å)", "y", "the clean site's volume (% over the crystal's)", "nearest atoms", "binding (eV)"], "rows": [[2.3, 5.0, 2.5, "3 Sb + 3 Al at 2.49–2.79 Å"], [2.4, -5.5, -1.1, "4 Sb + 5 Al at 2.57–3.21 Å"], [5.2, -2.1, "3 Sb + 3 Al at 2.47–2.85 Å"]]}, "structures_in_r²SCAN": {"about": "Of the main states. Atoms are given in Å from the guest, with z along the line, and at the core y normal to {111}. The crystal's nearest neighbours are 2.68 Å apart. An interstitial's clean site is the six nearest atoms of the clean cell. A Löwdin charge depends on its basis, and suits only a comparison of the two places.", "clean_core": {"period_ang": 8.74, "in_8.74_ang_of_line": {"rings_of_3_4_5_or_7_atoms": {"5": 3}, "atoms_without_their_four_usual_neighbours": {"Sb bonded to 3 Al and 1 Sb": 2}}, "shortest_and_longest_bonds_ang": {"Al–Sb": [2.63, 2.77], "Sb–Sb": [2.93, 2.93]}, "least_and_greatest_bond_angle_deg": [92, 124]}, "at_the_core": {"ang_from_the_core's_middle": 1.4, "side": "the extra half-plane's (compressed)", "clean_site's_Voronoi_volume_percent_over_the_crystal's": 3.0, "nearest_atoms": "3 Sb + 1 Al at 2.35–2.73 Å", "host_atoms_that_moved_over_0.3_bonds": 1, "Lowdin_charge_e": 1.29, "moment_added_to_the_cell_muB": 0.0, "atoms": ["Be 0.00 0.00 0.00", "Sb 0.83 -0.04 2.20", "Sb 0.75 -0.01 -2.31", "Al -1.56 1.17 -1.63", "Sb -2.64 0.15 0.70", "Al 0.81 -2.64 -1.92", "Al -1.43 1.09 2.99", "Al 0.83 -2.67 2.47", "Al -2.88 -2.56 0.53", "Al 3.22 1.05 2.06", "Sb -1.08 3.75 -1.04", "Al 3.17 1.06 -2.29", "Sb 2.08 -3.50 0.25", "Sb -1.69 -3.49 -1.69", "Sb 4.46 0.14 -0.11", "Sb -2.78 0.15 -3.78", "Sb -1.68 -3.49 2.70"]}, "in_the_perfect_crystal": {"nearest_atoms": "4 Sb + 1 Al at 2.44–2.61 Å", "host_atoms_that_moved_over_0.3_bonds": 1, "Lowdin_charge_e": 1.31, "moment_added_to_the_cell_muB": 0.0, "relaxation_volume_from_the_cell's_pressure_ang3": -0.1, "atoms": ["Be 0.00 0.00 0.00", "Sb 1.15 -0.81 -1.99", "Al -1.18 0.83 2.04", "Sb -0.04 2.61 0.06", "Sb -2.47 -0.84 0.06", "Sb 1.18 -0.84 2.17", "Al -0.05 0.04 -4.22", "Al 3.68 0.04 -2.07", "Al 1.19 -3.48 -2.07", "Al -1.34 3.60 -2.07", "Al 2.46 3.60 0.12", "Al 3.71 0.06 2.29", "Al 1.18 -3.52 2.29", "Al -3.84 0.06 -2.07", "Al -2.57 -3.52 0.12", "Al -1.32 3.62 2.28", "Al -3.85 0.03 2.28", "Al -0.05 0.03 4.48"]}}, "run_times": ["r²SCAN relaxation of the host alone in the dipole's cell, with a search for lower electronic states, in our DFT code (576 atoms): 37 s on one H100.", "a search of a defect's sites and shapes, with the learned potential PET-MAD, 2 runs (576 atoms): 285 to 530 s each on 16 vCPUs (AMD EPYC 9755).", "r²SCAN relaxation of the defect in the dipole's cell, with a search for lower electronic states, in our DFT code, 28 runs (577 atoms): 36 to 86 s each on one H100.", "relaxations with a learned potential, and not DFT, 15 runs (577 atoms): 5 to 27 s each on one shared H100.", "r²SCAN relaxation of the host after the guest has left, in the dipole's cell, with a search for lower electronic states, in our DFT code, 4 runs (576 atoms): 39 to 54 s each on one H100.", "HSE06 single point of the defect in the dipole's cell, with a search for lower electronic states, in our DFT code, 3 runs (577 atoms): 62 to 80 s each on one H100.", "HSE06 single point of the host alone in the dipole's cell, with a search for lower electronic states, in our DFT code (576 atoms): 66 s on one H100.", "r²SCAN relaxation of carriers that the clean core traps, in the dipole's cell, with a search for lower electronic states, in our DFT code, 2 runs (576 atoms): 40 to 42 s each on one H100.", "HSE06 single point of carriers that the clean core traps, in the dipole's cell, with a search for lower electronic states, in our DFT code (576 atoms): 70 s on one H100.", "dielectric-dependent r²SCAN hybrid single point of the defect in the dipole's cell, with a search for lower electronic states, in our DFT code (577 atoms): 96 s on one H100.", "dielectric-dependent r²SCAN hybrid single point of the host alone in the dipole's cell, with a search for lower electronic states, in our DFT code (576 atoms): 89 s on one H100.", "r²SCAN relaxation of the host alone in the perfect supercell, with a search for lower electronic states, in our DFT code (576 atoms): 31 s on one H100.", "r²SCAN relaxation of the defect in the perfect supercell, with a search for lower electronic states, in our DFT code, 21 runs (577 atoms): 36 to 197 s each on one H100.", "HSE06 single point of the defect in the perfect supercell, with a search for lower electronic states, in our DFT code, 3 runs (577 atoms): 62 to 64 s each on one H100.", "HSE06 single point of the host alone in the perfect supercell, with a search for lower electronic states, in our DFT code (576 atoms): 67 s on one H100.", "dielectric-dependent r²SCAN hybrid single point of the defect in the perfect supercell, with a search for lower electronic states, in our DFT code (577 atoms): 99 s on one H100.", "dielectric-dependent r²SCAN hybrid single point of the host alone in the perfect supercell, with a search for lower electronic states, in our DFT code (576 atoms): 93 s on one H100."]}